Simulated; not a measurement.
{"step": "MoCl5* + Si* → MoCl4* + SiCl*", "face": "Mo₃Si(110)", "about": "Part of a network of reactions for the thermal atomic layer deposition of Mo3Si on itself. The slab was cut from the crystal at rev-vdW-DF2's lattice (a = 4.891 Å), and is 6.7 Å thick, with its lowest 44% of atoms held and Si outermost. In rev-vdW-DF2 it had the lowest surface energy of 15 endings of 5 low-index faces that aren't polar, each in its smallest cell, at chemical potentials midway between those of the film's equilibria with its two neighbouring solids. In rev-vdW-DF2's tests of this slab with Cl, CO and an adatom, a finer k-mesh than the energies' moved an energy of adsorption by up to 0.008 eV (0.5%), a wider cell (where the site was the same) by 0.005 eV (0.3%), and more held layers by 0.05 eV (3.1%), where the percentages are of those energies' mean size.", "method": "Plane-wave PAW DFT in our DFT code. rev-vdW-DF2 made the structures and vibrations, from starts that learned potentials proposed, and r²SCAN+rVV10, optB88-vdW and RPBE are single points on those structures. optB88-vdW is close kin to rev-vdW-DF2, so their agreement shows little, and RPBE has no dispersion, so it binds large fragments too weakly. A star marks what is adsorbed. Each fragment is alone in its cell on a clean face, where a film that grows is crowded and rough. Energies are electronic, with no zero-point energy unless they say so. The slab is Mo48Si24, with its lowest 32 atoms held, in a cell of 1.35 nm² by 25 Å, with a dipole correction. Its k-mesh is 2×2 shifted for structures and 3×3 shifted for energies, which are extrapolated from a Gaussian smearing of 0.2 eV. Each energy had a search for lower electronic states. rev-vdW-DF2's also tested for a magnet, and the other methods have spin only where it found one. Wavenumbers are with the slab held still, so by the reduced mass the stretch of a bond to one of its atoms is too low, by up to about half where that atom is much the lighter. Reactants and products are each at their lowest found, and apart, from runs that aren't among those timed here. For a metal complex that any cycle doses, a whole silane, H2, O2, O3 and N2O, that is only among the forms in which it lands from the gas. Atoms count as bonded within 1.22 times the sum of their covalent radii plus 0.1 Å, and hollows of different stacking aren't told apart.", "search": "The learned potential PET-MAD began 18 scans and 40 guesses with the bonds half made, and refined the lowest, which it also tried at 24 other places. Another learned potential climbed from 32 copies of the lowest tops. DFT tried 4 of the lowest paths, and a lower one may exist. Moves between sites and conformers are taken to be faster than the step. One calculator jumped between all these structures, which is the likely cause of any warning on its trajectory's energy.", "known_errors": ["Against 15 barriers of small molecules on Ru, Rh, Ir and NiAl, derived from measurements (three are those of functionals that match molecular beams, one of them RPBE), the mean absolute error was 0.41 eV (46% of the mean size) in rev-vdW-DF2, 0.50 (55%) in r²SCAN+rVV10, 0.35 (39%) in optB88-vdW and 0.16 (18%) in RPBE. On average rev-vdW-DF2 put the 7 from the gas 0.56 eV (77%) too low, the 5 splittings on the surface 0.29 eV (31%) too low and the 3 recombinations 0.28 eV (22%) too high. In rev-vdW-DF2, 29 differences between them of over 0.2 eV (0.87 on average) were 58% off, and 86% had the right sign. So rev-vdW-DF2 missed our pass mark (0.2 eV and 25%, with differences under 50% off and 85% right in sign). RPBE met it. Trends between faces are barely tested. No measured case had a halogen, a precursor or a large ligand, or was on Mo or a silicide.", "In all 26 whole reactions that were checked against tabulated enthalpies (of metal halides, carbonyls and RuO₄), all four methods put the way from the gaseous precursor to the film too far uphill, by a mean 1.6 to 1.9 eV a molecule (47% to 57% of the mean size). Their spread doesn't show this error, and how it's shared among the steps is unknown.", "A random 162 steps were searched again on PET-MAD alone, about three times as hard and from another seed. In rev-vdW-DF2 its top was over 0.1 eV lower (about 14% of a typical barrier) in 24, and that much higher in 11. Only 10 of the lower ones were converged saddles that lead to the products, and those were at most 0.5 eV lower.", "As a test of the program alone, VASP made r²SCAN+rVV10 single points on the same structures for 1099 steps of smaller fragments without spin. Its barriers differed from our DFT code's by a mean 0.004 eV (0.6% of their mean size), and by at most 0.03."], "outcome": "The top is a saddle that was converged on DFT's forces, with a negative curvature along its mode. DFT relaxations from its two sides gave the structures before and after it. Those could stop at 0.05 eV/Å, so either may be a shelf and no true minimum.", "top_above_the_reactants_eV": {"rev-vdW-DF2": 0.68, "r²SCAN+rVV10": 0.79, "optB88-vdW": 0.66, "RPBE": 0.66, "range": "0.13 eV, 19% of their mean size (0.13 eV without RPBE)"}, "reaction_energy_eV": {"rev-vdW-DF2": -0.29, "r²SCAN+rVV10": -0.14, "optB88-vdW": -0.38, "RPBE": -0.43, "range": "0.29 eV, 94% of their mean size (0.24 eV without RPBE)", "signs": "agree"}, "rates": {"about": "By transition-state theory, at kT/h over the highest in free energy of the top and the two sides, with no tunnelling, diffusion or count of equivalent paths. Where two fragments meet, a constant is per site, and is to be multiplied by both coverages. The adsorbate's atoms vibrate harmonically on a rigid slab, with imaginary modes and those under 50 cm⁻¹ raised to that, which understates the entropy of what is loosely bound.", "°C": [200, 300, 400], "forward": {"rev-vdW-DF2_zero_point_change_to_the_top_eV": -0.02, "rev-vdW-DF2_prefactor_over_the_top_at_300_°C_per_s": "7.3e+12", "log10_rate_constant_per_s": {"rev-vdW-DF2": [5.8, 7.0, 7.9], "r²SCAN+rVV10": [4.5, 6.0, 7.1], "optB88-vdW": [6.0, 7.2, 8.1], "RPBE": [6.0, 7.2, 8.0], "range": [1.5, 1.2, 1.0], "range_without_RPBE": [1.5, 1.2, 1.0]}}, "backward": {"rev-vdW-DF2_zero_point_change_to_the_top_eV": -0.02, "rev-vdW-DF2_prefactor_over_the_top_at_300_°C_per_s": "4.0e+12", "log10_rate_constant_per_s": {"rev-vdW-DF2": [2.4, 4.2, 5.5], "r²SCAN+rVV10": [2.7, 4.5, 5.7], "optB88-vdW": [1.7, 3.6, 5.0], "RPBE": [1.1, 3.2, 4.6], "range": [1.6, 1.3, 1.1], "range_without_RPBE": [1.0, 0.9, 0.7]}}}, "in_rev-vdW-DF2": {"apart": {"MoCl5*": "Mo to 2 Mo and 2 Si; Cl to 1 Mo (×2); Cl to 1 Si (×2)", "Si*": "Si to 3 Mo and 1 Si", "MoCl4*": "Mo to 3 Mo and 1 Si; Cl to 1 Si (×2); Cl to 1 Mo (×2)", "SiCl*": "Si to 2 Mo and 2 Si"}, "along_the_path": {"before": {"eV_against_the_top_on_the_structures_mesh": -0.54, "parting_Mo1–Cl4_Å": 2.49, "forming_Cl4–Si7_Å": 3.21, "bonded": "Mo to 2 Mo and 2 Si; Cl to 1 Mo and 1 Si; Cl to 1 Si (×2); Cl to 1 Mo; Si to 3 Mo and 2 Si"}, "top": {"eV_against_the_top_on_the_structures_mesh": 0.0, "parting_Mo1–Cl4_Å": 3.26, "forming_Cl4–Si7_Å": 2.29, "bonded": "Mo to 2 Mo and 2 Si; Cl to 1 Mo (×2); Cl to 1 Si (×2); Si to 3 Mo and 2 Si"}, "after": {"eV_against_the_top_on_the_structures_mesh": -0.54, "parting_Mo1–Cl4_Å": 5.0, "forming_Cl4–Si7_Å": 2.07, "bonded": "Mo to 2 Mo and 2 Si; Cl to 1 Mo (×2); Cl to 1 Si; Si to 3 Mo and 3 Si"}}, "at_the_top": {"bonds_to_the_slab_Å": {"Mo1–Si(s)": [2.7, 2.76], "Mo1–Mo(s)": [2.75, 2.77], "Cl3–Mo(s)": [2.54], "Cl4–Si(s)": [2.72], "Cl5–Si(s)": [2.27], "Cl6–Mo(s)": [2.52], "Si7–Si(s)": [2.4, 2.73], "Si7–Mo(s)": [2.52, 2.76, 3.03]}, "own_bonds_Å": {"Mo1–Cl2": 2.34, "Mo1–Cl3": 2.41, "Mo1–Cl5": 2.5, "Mo1–Cl6": 2.42, "Cl4–Si7": 2.29}, "bader_charge_e": -1.26, "bader_charges_e": {"Mo1": 1.17, "Cl2": -0.49, "Cl3": -0.52, "Cl4": -0.63, "Cl5": -0.59, "Cl6": -0.52, "Si7": 0.32}, "work_function_eV": {"clean": 4.7, "with_it": 5.55}, "d_band_centre_of_the_bonded_atoms_when_clean_eV": -0.33, "moment_of_the_cell_μB": 0.39, "largest_move_of_a_slab_atom_Å": 0.19, "wavenumbers_cm-1": "117i 43 61 63 73 99 116 131 139 142 146 183 190 206 217 257 267 290 302 309 345", "structure_Å": "Mo1 0.00 0.00 1.83; Cl2 -0.05 0.28 4.15; Cl3 2.38 0.39 1.95; Cl4 0.28 3.19 2.42; Cl5 0.21 -2.44 2.31; Cl6 -2.38 -0.41 1.96; Si7 -1.08 4.35 0.97; Mo(s) -1.60 -0.21 -0.42; Mo(s) 1.55 0.09 -0.44; Si(s) 0.07 -2.12 0.07; Si(s) -0.10 1.99 0.01; Mo(s) -2.03 5.62 -1.61; Mo(s) -0.01 4.20 -1.57; Mo(s) -2.46 2.92 -0.58; Si(s) -0.01 6.32 0.13"}}, "run_times": ["a search for a fragment's poses with the learned potential PET-MAD (78 atoms): 893 s on 16 vCPUs (AMD EPYC).", "a search for a step's saddles with the learned potential PET-MAD (79 atoms): 1,734 s on 16 vCPUs (AMD EPYC).", "rev-vdW-DF2 search for a saddle and its ends in our DFT code, with the learned potential PET-MAD choosing the steps, 2 runs (79 atoms): 1,501 to 1,603 s each on 16 vCPUs (AMD EPYC).", "rev-vdW-DF2 relaxation of a slab in our DFT code (72 atoms): 31 s on 16 vCPUs (AMD EPYC).", "rev-vdW-DF2 single point on a slab in our DFT code, with a search for lower electronic states, 3 runs (72 to 79 atoms): 15 to 748 s each on 16 vCPUs (AMD EPYC).", "r²SCAN+rVV10 single point on a slab in our DFT code, with a search for lower electronic states, 2 runs (72 to 79 atoms): 108 to 630 s each on 16 vCPUs (AMD EPYC).", "optB88-vdW single point on a slab in our DFT code, with a search for lower electronic states, 2 runs (72 to 79 atoms): 43 to 589 s each on 16 vCPUs (AMD EPYC).", "RPBE single point on a slab in our DFT code, with a search for lower electronic states, 2 runs (72 to 79 atoms): 35 to 399 s each on 16 vCPUs (AMD EPYC).", "searches for saddles and their ends with a learned potential, and not DFT (79 atoms): 26 s on one shared H100.", "rev-vdW-DF2 force constants of an adsorbate by finite differences in our DFT code, 2 runs (79 atoms): 404 to 430 s each on 16 vCPUs (AMD EPYC)."]}